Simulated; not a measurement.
{"formula": "MgAg6Al5", "space_group": "Cmmm", "property": "plasma frequency and Fermi velocity", "method": {"name": "r²SCAN", "program": "The DFT code and BoltzTraP2 26.3.1", "known_error": "In our tests on 28 metals, its plasma frequencies missed the measured ones by 13% in the median and were mostly too high, most of all in the magnets Fe and FeSn, at 1.7 and 2.6 times the measured."}, "notes": ["BoltzTraP2 interpolated the bands from 8840 irreducible k-points. The sums over the Fermi surface are at 300 K, without spin–orbit coupling. The plasma frequency is Drude's, unscreened. All electrons are taken to have one mean free path λ, which isn't calculated. Correlations that make electrons heavier are left out."], "structure": {"cell": {"a": 4.127, "b": 12.422, "c": 7.775}, "sites": [["Mg", "2a", 0, 0, 0], ["Ag", "4l", 0, 0.5, 0.2545], ["Ag", "8n", 0, 0.1673, 0.2549], ["Al", "2d", 0, 0, 0.5], ["Al", "4i", 0, 0.3278, 0], ["Al", "4j", 0, 0.3328, 0.5]], "relaxed_in": "r²SCAN", "starting_structure": "a calculated one from the Alexandria database"}, "values": {"plasma_frequency_eV": 6.48, "rms_fermi_velocity_1e5_m_per_s": 9.49, "resistivity_times_mean_free_path_1e-16_ohm_m2": 12.1, "lowest_plasma_frequency_eV": 6.31, "highest_plasma_frequency_eV": 6.58, "resistivity_times_mean_free_path_along_best_axis_1e-16_ohm_m2": 11.7, "resistivity_times_mean_free_path_along_worst_axis_1e-16_ohm_m2": 12.4}, "ground_state": {"method": "r²SCAN", "program": "dft", "energy_above_hull_meV_per_atom": 63, "magnetic_order": "none"}, "notes_on_the_results": {"notes": ["The plasma frequency is 6.58 eV along c, 6.53 along a and 6.31 along b, with a root mean square of 6.48. On their own k-mesh, these sums have 0.30 states per eV and atom at the Fermi level.", "The resistivity times λ is 11.7 × 10⁻¹⁶ Ω m² along a, 12.1 along c and 12.4 along b, with a harmonic mean of 12.1."]}, "run_times": {"this_property": ["r²SCAN single point with band energies, 23 runs (12 atoms, 240 k-points): from 9 s (bands at 81 k-points) to 38 s (bands at 982 k-points) on 16 vCPUs (AMD EPYC), summing to 8.1 min.", "BoltzTraP2, band interpolation and Boltzmann transport, 4 runs (12 atoms, 7 bands): from 14 s (192 irreducible k-points) to 17 s (1,224 irreducible k-points) on 4 vCPUs (AMD EPYC), summing to 63 s.", "BoltzTraP2, band interpolation and Boltzmann transport, 2 runs (12 atoms, 7 bands): 42 s (3,292 irreducible k-points) and 4.3 min (8,840 irreducible k-points) on 32 vCPUs (Intel Xeon).", "Together these used 4.9 vCPU-hours."]}}